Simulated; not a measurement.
{"formula": "La2Mg", "space_group": "I4/mmm", "property": "Bader charges", "method": {"name": "r²SCAN, with Bader's analysis of the density", "program": "our DFT code", "known_error": "In our tests on over 100 crystals, our DFT code's and VASP's mean charges of an element differed by 0.01 e in the median, and by about 0.3 e at most, in perchlorates, where our DFT code's match a calculation with all the electrons."}, "notes": ["A Bader charge is not an oxidation state: in a salt it's usually smaller, and in an alloy it also counts how the atoms share the space.", "Our own script averages the atoms' charges, and gives any maximum of the density on a bond between two like atoms of a non-metal or metalloid to those atoms.", "Electrons between the atoms, as in an electride, count as an atom's unless the density has a maximum there.", "The remaining notes are on the crystal's structure and ground state.", "r²SCAN can give a metal moments that are too large, or that the real one lacks, and can choose the wrong order."], "caution": "The crystal's structure or ground state is in some doubt; see the notes after the results.", "values": {"mean_charges_e": {"La": 0.35, "Mg": -0.69}, "mean_basin_volumes_Å3": {"La": 35.5, "Mg": 30.6}}, "structure": {"cell": {"a": 3.983, "c": 12.831}, "sites": [["La", "4e", 0, 0, 0.3467], ["Mg", "2a", 0, 0, 0]], "relaxed_in": "r²SCAN", "starting_structure": "a calculated one from the Alexandria database"}, "ground_state": {"method": "r²SCAN", "program": "our DFT code", "energy_above_hull_meV_per_atom": 7, "magnetic_order": "ferromagnetic", "kind_of_order_is_decided_in_this_method": false}, "notes_on_the_results": {"notes": ["The remaining notes are on the crystal's structure and ground state.", "Learned potentials relaxed some other structures of this formula and put them higher, and DFT didn't calculate them, so one may still be lower."]}, "run_times": {"this_property": ["Our DFT code, r²SCAN single point with Bader charges (3 atoms, 2,304 k-points, spin-polarised): 85 s on 4 vCPUs (Intel Xeon)."]}}